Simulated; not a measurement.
{"formula": "Ca2RhO3", "space_group": "Immm", "property": "relaxed structure and formation energy", "method": {"name": "r²SCAN", "program": "dft", "known_error": "On oxides and halides in our tests, it missed measured formation enthalpies by 0.07 eV per atom and volumes by 1% on average. Its competing phases and elements may have used any of our builds. Put on one zero, their energies agreed within 0.13 meV per atom in nine of ten, but about one magnetic run in fifty ended in another state."}, "notes": ["A learned potential took the relaxation's first steps, and DFT finished it. No distortion of lower symmetry was looked for, except any that an order of spins or orbitals brings, so the crystal may be unstable against one.", "The hull is built from a list of measured and predicted phases of these elements, in the same method. Most of those were relaxed by a learned potential and then loosely by DFT, which in a few left the potential's cell as it was.", "In our tests the cohesive energies of 22 transition metals missed by 0.4 eV per atom on average, and a compound carries its elements' errors in proportion.", "The states at the Fermi level are averaged over about 0.1 eV.", "A label such as O1 counts that element's sites, in the structure's order.", "The formation energy is relative to fcc Ca, fcc Rh and O₂ molecules.", "Our list of phases has no other structure of this formula, so none was compared.", "Without a U, r²SCAN can turn an insulating oxide or halide with moments into a metal.", "The calculation leaves out spin–orbit coupling, which is strong on Rh, and can change or remove the moments, and with them the order and any gap.", "r²SCAN can give a metal moments that are too large, or that the real one lacks, and can choose the wrong order."], "caution": "Some of these results are doubtful; see the notes after them.", "structure": {"cell": {"a": 3.267, "b": 3.808, "c": 12.477}, "sites": [["Ca", "4i", 0, 0, 0.3481], ["Rh", "2a", 0, 0, 0], ["O", "2d", 0.5, 0, 0.5], ["O", "4i", 0, 0, 0.1658]], "relaxed_in": "r²SCAN", "before_relaxation": {"source": "a calculated one from the Alexandria database", "space_group": "Immm", "cell": {"a": 3.314, "b": 3.844, "c": 12.616}, "sites": [["Ca", "4i", 0, 0, 0.3475], ["Rh", "2a", 0, 0, 0], ["O", "2d", 0.5, 0, 0.5], ["O", "4i", 0, 0, 0.1662]]}}, "values": {"formation_energy_eV_per_atom": -2.346, "energy_above_hull_meV_per_atom": 89, "cohesive_energy_eV_per_atom": 5.37, "band_gap_eV": 0.0, "states_at_fermi_level_per_eV_per_atom": 0.17, "unenhanced_sommerfeld_coefficient_mJ_per_K2_per_mol_of_atoms": 0.39, "density_g_per_cm3": 4.94, "volume_Å3_per_atom": 12.94, "magnetic_order": "ferromagnetic", "kind_of_order_is_decided_in_this_method": false, "net_moment_μB_per_formula_unit": 1.0, "dimensions_of_bonding": 3, "is_polar": false, "nearest_neighbours_Å": {"Rh–O": 1.9, "Ca–O": 2.27}, "neighbours": {"Ca": "7 O (1 at 2.27, 2 at 2.50 and 4 at 2.51 Å)", "Rh": "4 O (2 at 1.90 and 2 at 2.07 Å) [RhO₄ square]", "O1": "2 Rh at 1.90 Å (180° apart) and 4 Ca at 2.50 Å", "O2": "1 Rh at 2.07 Å and 5 Ca (1 at 2.27 and 4 at 2.51 Å)"}, "shortest_distances_of_other_pairs_Å": {"Ca–Rh": 3.14, "Ca–Ca": 3.27, "Rh–Rh": 3.27}, "lowest_mixture_of_other_formulas": [{"formula": "CaO", "space_group": "Fm-3m", "share_of_atoms": 0.556, "formation_energy_eV_per_atom": -3.219, "structure_is_from": "the Materials Project"}, {"formula": "CaRh2O4", "space_group": "Pnma", "share_of_atoms": 0.389, "formation_energy_eV_per_atom": -1.662, "structure_is_from": "the Materials Project"}, {"formula": "Rh", "share_of_atoms": 0.056}], "energy_above_that_mixture_meV_per_atom": 89}, "notes_on_the_results": {"notes": ["Through its 7 O, Ca shares faces with 2 Ca, edges with 7 Ca and 4 Rh, and corners with 6 Ca and 1 Rh. Through its 4 O, Rh shares edges with 8 Ca, and corners with 2 Ca and 2 Rh (Rh–O–Rh 180°).", "The magnetic order is undecided, since the lowest states are too close to rank with confidence.", "Its electrons could fill whole bands, but these overlap the next by at least 1.67 eV."]}, "run_times": {"relaxation_and_ground_state": ["The learned potential PET-MAD, first guess at the structure, which DFT may not use (6 atoms): 13 s on 4 vCPUs (AMD EPYC).", "r²SCAN single point, 12 runs: from 5 s (6 atoms, 240 k-points, light settings) to 31 s (6 atoms, 1,200 k-points, spin-polarised) on 4 vCPUs, summing to 2.6 min.", "r²SCAN single point, 5 runs (spin-polarised): from 7 s (24 atoms, 60 k-points, light settings) to 16 s (24 atoms, 84 k-points, light settings) on 16 vCPUs (AMD EPYC), summing to 60 s.", "r²SCAN relaxation, 4 runs (spin-polarised): from 10 s (6 atoms, 480 k-points, 6 steps) to 24 s (12 atoms, 600 k-points, 5 steps) on 16 vCPUs (AMD EPYC), summing to 67 s.", "r²SCAN single point with band energies, 3 runs (6 atoms, 1,200 k-points, spin-polarised): from 12 s (bands at 512 k-points) to 13 s (bands at 54 k-points) on 16 vCPUs (AMD EPYC), summing to 37 s.", "Together these used 55 vCPU-minutes."]}}